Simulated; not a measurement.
{"material": "amorphous Al₇₇La₂₃ oxide", "family": "silicate glasses and oxynitrides", "design": {"base": "Al", "second": "La", "second_percent": 23, "third": null, "third_percent": 0, "fourth": null, "fourth_percent": 0, "nitrogen": 0}, "nominal_atomic_percent": {"Al": 30.8, "La": 9.2, "O": 60.0}, "method": "One cell of this glass, which learned potentials quenched from the melt and DFT then relaxed. One cell's values scatter about the glass's. Springs kept the hot anions from pairing. So fast a quench leaves more disorder than a real glass has, and the composition may really crystallise or unmix. VASP then calculated the cells in r²SCAN+rVV10 at one k-point, without spin. A learned potential proposes how the ions follow a strain or a field, and directions in which it slides are pinned. That can leave one cell's modulus a fifth too high. The moduli are Voigt's averages, an upper bound. Neighbours are counted within 1.32 times the cation's usual distance to its three nearest anions, and their means are over the cations. The mean bond length averages each kind of bond's median. The formation energy is from the elements' crystals and molecules, with no correction. The electrons' responses are plain r²SCAN's. The spectrum is of independent electrons on a finer mesh, with the empty bands raised by HSE06's shift. Tauc's line is fitted where α is 30,000 to 200,000 per cm, and no gap is given where it ends well below the cells' lowest transitions. The index is at 633 nm, from ε∞ in a finite field, with that spectrum's dispersion.", "check_against_measurements": {"summary": "Against measurements on dense films and bulk glasses of oxides and oxynitrides, this method's mean error, and its root-mean-square error in a change, were: density 1% low and 5% (45 cases); Young's modulus 18% low and 21% (29 cases); index 1% high and 3% (34 cases); dielectric constant κ 3% low and 37% (76 cases); Tauc gap 13% low and 23% (31 cases, and 1 with no value). Over amorphous materials of all sorts, they were 1% high and 2% for 50 bond lengths, and 1% high and 13% for 53 coordination numbers. No formation energy or thermal conductivity was compared.", "properties": {"density": {"bar": "met", "least_change_taken_as_resolved": "12%"}, "Young's modulus": {"bar": "missed, with an error in a change of 21% (23% among films), against a bar of 11% and 64% for predicting no change", "least_change_taken_as_resolved": "26%"}, "refractive index": {"bar": "missed, with an error in a change of 4.1% among films, against a bar of 3.5% and 19% for predicting no change", "least_change_taken_as_resolved": "7%"}, "dielectric constant κ": {"bar": "missed, with an error in a change of 37% (45% among films), against a bar of 15% and 90% for predicting no change", "least_change_taken_as_resolved": "57%"}, "Tauc gap": {"bar": "missed, with an error in a change of 23%, against a bar of 9% and 39% for predicting no change", "least_change_taken_as_resolved": "26%"}, "mean bond length": {"bar": "missed, with an error in a change of 2.7% among films, against a bar of 2% and 22% for predicting no change", "least_change_taken_as_resolved": "4%"}, "mean coordination number": {"bar": "missed, with an error in a change of 13% (15% among films), against a bar of 10% and 69% for predicting no change", "least_change_taken_as_resolved": "17%"}}}, "atoms_in_the_cell": {"Al": 31, "La": 9, "O": 60}, "density_g_per_cm3": 4.167, "youngs_modulus_gpa": 120.399, "mean_coordination": 5.325, "mean_bond_length_angstrom": 2.051, "formation_energy_ev_per_atom": -3.354, "static_dielectric_constant": 13.417, "refractive_index": 1.789, "tauc_gap_ev": 6.161, "bulk_modulus_gpa": 83.082, "shear_modulus_gpa": 47.835, "electronic_dielectric_constant": 3.144, "hse06_gap_between_levels_at_gamma_ev": 4.634, "failures": [], "structure_from_the_learned_potential": {"cubic_cell_side_angstrom": 10.721, "positions_angstrom": {"Al": [[4.652, 10.421, 9.869], [0.091, 0.868, 6.549], [8.454, 4.196, 5.045], [1.412, 9.712, 5.011], [7.174, 0.562, 2.251], [5.211, 2.295, 0.647], [2.657, 9.502, 7.503], [0.31, 6.522, 4.785], [2.301, 3.255, 0.092], [5.681, 6.564, 2.6], [2.577, 5.043, 4.845], [6.125, 5.146, 0.34], [0.77, 5.368, 9.386], [10.127, 8.699, 6.929], [0.576, 6.047, 1.358], [8.819, 5.596, 2.757], [0.953, 2.363, 8.722], [8.618, 6.726, 10.376], [0.37, 8.428, 9.45], [5.424, 5.059, 5.982], [9.596, 0.812, 2.927], [3.733, 4.66, 8.654], [7.92, 6.401, 7.254], [9.81, 8.684, 1.471], [1.496, 1.917, 3.839], [2.587, 7.532, 2.913], [6.728, 2.107, 9.078], [9.263, 3.491, 7.672], [9.027, 0.028, 8.281], [1.987, 6.841, 7.312], [6.657, 8.639, 0.613]], "La": [[4.432, 10.16, 3.781], [8.199, 8.692, 4.323], [1.686, 0.095, 1.238], [5.854, 8.648, 7.373], [3.757, 1.861, 6.84], [7.17, 1.343, 5.96], [4.764, 3.225, 3.477], [3.651, 7.498, 10.446], [9.093, 3.23, 0.714]], "O": [[0.38, 7.356, 7.852], [6.598, 9.645, 2.059], [4.329, 7.641, 3.004], [10.473, 6.594, 10.259], [5.855, 7.096, 0.854], [5.483, 1.176, 10.091], [6.626, 3.936, 5.328], [9.902, 9.819, 2.769], [1.462, 1.92, 7.092], [8.049, 0.635, 3.817], [4.792, 5.4, 9.821], [6.4, 3.372, 10.676], [0.158, 8.256, 5.204], [8.223, 3.929, 3.239], [4.297, 5.333, 4.604], [2.355, 5.872, 8.737], [5.782, 1.561, 2.13], [2.073, 8.837, 9.152], [8.381, 8.308, 0.458], [3.674, 9.965, 0.519], [7.739, 6.739, 8.925], [5.796, 2.42, 7.649], [0.218, 1.884, 2.601], [3.625, 2.841, 1.082], [9.535, 5.692, 4.499], [8.694, 4.935, 6.837], [5.057, 1.444, 4.962], [5.776, 9.055, 9.844], [5.398, 4.935, 1.979], [6.306, 9.598, 5.396], [2.791, 3.218, 9.088], [6.245, 6.451, 6.632], [2.081, 9.121, 3.437], [3.047, 10.146, 5.744], [10.248, 4.763, 1.882], [2.314, 3.353, 4.483], [8.269, 3.004, 9.015], [0.273, 9.185, 0.333], [2.012, 7.15, 1.297], [7.955, 5.452, 0.669], [10.038, 7.135, 2.259], [0.624, 0.654, 4.821], [9.692, 9.209, 8.698], [0.941, 9.873, 6.918], [2.843, 1.069, 3.107], [0.052, 3.974, 8.599], [4.028, 10.428, 8.213], [10.204, 1.331, 8.301], [9.288, 10.478, 6.472], [1.089, 1.995, 10.485], [9.251, 2.701, 6.02], [7.382, 0.468, 8.396], [4.078, 4.469, 6.978], [1.705, 6.167, 3.656], [1.464, 4.792, 0.22], [3.372, 7.877, 7.095], [8.536, 7.886, 6.529], [7.327, 6.755, 3.235], [8.6, 1.075, 1.386], [1.467, 5.781, 6.019]]}}, "structure_relaxed_by_dft": {"cubic_cell_side_angstrom": 10.667, "positions_angstrom": {"Al": [[4.602, 10.334, 9.865], [10.487, 1.201, 6.37], [8.485, 4.166, 4.97], [1.341, 9.691, 5.032], [7.132, 0.552, 2.262], [5.184, 2.262, 0.639], [2.738, 9.462, 7.397], [0.376, 6.461, 4.802], [2.288, 3.33, 10.664], [5.543, 6.358, 2.747], [2.758, 5.096, 5.074], [6.122, 5.091, 0.332], [0.733, 5.52, 9.147], [10.053, 8.631, 6.884], [0.56, 6.029, 1.271], [8.805, 5.53, 2.702], [0.936, 2.405, 8.635], [8.568, 6.686, 10.394], [0.355, 8.351, 9.425], [5.503, 4.999, 5.861], [9.552, 0.816, 2.957], [3.764, 4.629, 8.458], [7.916, 6.314, 7.258], [9.785, 8.663, 1.447], [1.452, 2.004, 3.866], [2.545, 7.509, 2.949], [6.647, 2.15, 9.043], [9.235, 3.477, 7.661], [8.987, 0.058, 8.238], [2.028, 7.031, 7.41], [6.588, 8.535, 0.695]], "La": [[4.406, 10.078, 3.782], [8.165, 8.564, 4.271], [1.661, 0.204, 1.259], [5.903, 8.559, 7.379], [3.65, 1.818, 6.779], [7.058, 1.359, 5.927], [4.53, 3.135, 3.388], [3.649, 7.311, 10.494], [9.133, 3.174, 0.705]], "O": [[0.277, 7.087, 7.953], [6.558, 9.565, 2.126], [4.286, 7.625, 2.914], [10.398, 6.613, 10.279], [5.845, 6.956, 0.904], [5.486, 1.116, 10.063], [6.691, 3.836, 5.308], [9.882, 9.778, 2.761], [1.361, 1.919, 6.992], [8.003, 0.631, 3.832], [4.836, 5.304, 9.676], [6.388, 3.318, 10.629], [0.007, 8.188, 5.119], [8.277, 3.836, 3.197], [4.476, 5.397, 4.426], [2.452, 5.851, 8.643], [5.703, 1.506, 2.133], [2.091, 8.503, 8.963], [8.32, 8.29, 0.475], [3.563, 9.906, 0.525], [7.713, 6.632, 8.931], [5.629, 2.545, 7.676], [0.197, 1.929, 2.601], [3.559, 2.767, 0.996], [9.556, 5.618, 4.456], [8.693, 4.875, 6.752], [5.016, 1.455, 4.926], [5.695, 8.946, 9.866], [5.302, 4.801, 1.915], [6.262, 9.553, 5.389], [2.782, 3.2, 8.931], [6.245, 6.344, 6.649], [2.072, 9.104, 3.5], [3.003, 10.257, 5.729], [10.279, 4.714, 1.858], [2.311, 3.415, 4.564], [8.174, 3.05, 8.943], [0.304, 9.201, 0.306], [1.946, 7.155, 1.345], [7.952, 5.39, 0.745], [9.927, 7.091, 2.221], [0.543, 0.688, 4.788], [9.681, 9.187, 8.639], [1.029, 9.48, 6.853], [2.807, 1.16, 3.143], [0.058, 4.012, 8.524], [3.964, 10.423, 8.228], [10.078, 1.436, 8.26], [9.29, 10.45, 6.448], [1.047, 2.069, 10.402], [9.327, 2.628, 5.99], [7.324, 0.509, 8.296], [3.941, 4.536, 6.681], [1.814, 6.129, 3.752], [1.492, 4.885, 0.085], [3.525, 7.886, 6.967], [8.442, 7.85, 6.555], [7.241, 6.606, 3.291], [8.561, 1.042, 1.39], [1.545, 5.92, 6.098]]}}, "run_times": ["melt and quench on the learned potential PET-MAD-S 1.6, 6 runs (100 atoms): 6,902 to 7,239 s each on 4 vCPUs (AMD EPYC).", "r²SCAN+rVV10 relaxation in VASP, 6 runs (100 atoms): 236 to 939 s each on 16 vCPUs (AMD EPYC, Intel Xeon).", "r²SCAN response to a field in VASP, 4 runs (100 atoms): 1,166 to 2,790 s each on 16 vCPUs (AMD EPYC, Intel Xeon).", "r²SCAN+rVV10 force constants in VASP, 4 runs (100 atoms): 742 to 1,146 s each on 16 vCPUs (AMD EPYC, Intel Xeon).", "r²SCAN+rVV10 elastic constants in VASP, 5 runs (100 atoms): 1,005 to 1,650 s each on 16 vCPUs (AMD EPYC, Intel Xeon).", "HSE06 levels in VASP, 4 runs (100 atoms): 124 to 344 s each on 16 vCPUs (AMD EPYC, Intel Xeon).", "r²SCAN optical spectrum in VASP, 4 runs (100 atoms): 496 to 924 s each on 16 vCPUs (AMD EPYC).", "r²SCAN+rVV10 elastic constants in VASP, with no result: 928 s on 16 vCPUs (Intel Xeon)."]}